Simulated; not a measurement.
{"formula": "BaTiO3", "space_group": "P4mm", "property": "second-order optical susceptibility", "method": {"name": "r²SCAN perturbation theory to third order, for the electrons at low frequency with the ions held", "program": "The DFT code, with our own scripts for the figures over directions", "known_error": "In our tests on 17 crystals with gaps over 1.5 eV in r²SCAN, a main entry was typically 15% from the one measured with infrared light and at worst 3 times it, in NaNO₂, and small entries were far rougher."}, "notes": ["The response has local fields but no excitons, and keeps r²SCAN's own gap, which is about 2.2 eV on its k-mesh, though a mesh can miss the band edges.", "d is half of χ⁽²⁾, in Voigt's notation with x, y and z along a, b and c. Symmetry, and Kleinman's at low frequency, gives the entries that aren't listed, and all change sign in the inverted crystal.", "A powder's d is Kurtz and Perry's root mean square over orientations, which ignores phase matching. The largest d is a size, without its sign.", "The remaining notes are on the crystal's structure and ground state.", "The gap in r²SCAN is typically 20 to 30% too narrow, by our tests."], "caution": "Some of these results are doubtful; see the notes after them.", "structure": {"cell": {"a": 3.972, "c": 4.113}, "sites": [["Ba", "1a", 0, 0, 0], ["Ti", "1b", 0.5, 0.5, 0.4819], ["O", "1b", 0.5, 0.5, 0.0391], ["O", "2c", 0.5, 0, 0.5221]], "relaxed_in": "r²SCAN", "starting_structure": "a measured one from the Crystallography Open Database"}, "values": {"powder_d_pm_per_V": 12.6, "largest_d_with_pump_and_harmonic_polarised_alike_pm_per_V": 15.1, "light_polarised_for_that_d": "at θ = 47° from z, at any φ", "d_pm_per_V": {"d31": 11.4, "d33": 7.97}, "refractive_indices_for_light_polarised": {"across c": 2.386, "along c": 2.233}, "miller_ratio_pm_per_V": 0.143}, "measured": ["Measured: refractive index 2.4 (single crystal, at 633 nm, in the basal plane).", "Measured: refractive index 2.4 (at 500 nm, along c)."], "ground_state": {"method": "r²SCAN", "program": "dft", "energy_above_hull_meV_per_atom": 0, "magnetic_order": "none"}, "notes_on_the_results": {"notes": ["Miller's ratio is the powder's d over the cube of the mean linear susceptibility. The run bounds its own numerical error at 0.24 pm/V in an entry of d.", "A vibration at Γ is imaginary, at 129i cm⁻¹, so in r²SCAN the crystal would distort, unless zero-point motion or heat holds it. The values are for the structure as it stands."]}, "run_times": {"this_property": ["r²SCAN DFPT Raman tensors and χ⁽²⁾ with their ground state (5 atoms, 6×6×6 k-mesh, 8×8×8 k-mesh for the field's response in a reduced basis): 94 s on 16 vCPUs (Intel Xeon)."]}}